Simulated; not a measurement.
{"formula": "RbVCl6", "space_group": "C2/m", "property": "relaxed structure and formation energy", "method": {"name": "r²SCAN+rVV10", "program": "dft"}, "notes": ["A learned potential took the relaxation's first steps, and DFT finished it. No distortion of lower symmetry was looked for, except any that an order of spins or orbitals brings, so the crystal may be unstable against one.", "The hull is built from a list of measured and predicted phases of these elements, in the same method. Most of those were relaxed by a learned potential and then loosely by DFT, which in a few left the potential's cell as it was.", "In our tests the cohesive energies of 22 transition metals missed by 0.4 eV per atom on average, and a compound carries its elements' errors in proportion.", "A label such as Cl1 counts that element's sites, in the structure's order.", "The formation energy is relative to bcc Rb, bcc V and Cl₂ molecules.", "Our list of phases has no other structure of this formula, so none was compared."], "caution": "Some of these results are doubtful; see the notes after them.", "structure": {"cell": {"a": 9.696, "b": 6.893, "c": 8.059, "beta": 124.59}, "sites": [["Rb", "2a", 0, 0, 0], ["V", "2d", 0, 0.5, 0.5], ["Cl", "4i", 0.2772, 0, 0.5144], ["Cl", "8j", 0.122, 0.266, 0.7425]], "relaxed_in": "r²SCAN+rVV10", "before_relaxation": {"source": "a calculated one from the Alexandria database", "space_group": "C2/m", "cell": {"a": 9.842, "b": 7.718, "c": 7.968, "beta": 122.64}, "sites": [["Rb", "2a", 0, 0, 0], ["V", "2d", 0, 0.5, 0.5], ["Cl", "4i", 0.2826, 0, 0.5237], ["Cl", "8j", 0.1176, 0.2897, 0.7413]]}}, "values": {"formation_energy_eV_per_atom": -1.533, "energy_above_hull_meV_per_atom": 51, "cohesive_energy_eV_per_atom": 3.24, "band_gap_eV": 0.93, "gap_is_direct": false, "least_direct_gap_eV": 0.96, "density_g_per_cm3": 2.61, "volume_Å3_per_atom": 27.71, "magnetic_order": "none", "dimensions_of_bonding": 3, "is_polar": false, "nearest_neighbours_Å": {"V–Cl": 2.23, "Rb–Cl": 3.42}, "neighbours": {"Rb": "10 Cl (4 at 3.42, 2 at 3.43 and 4 at 3.44 Å)", "V": "6 Cl (2 at 2.23 and 4 at 2.28 Å) [VCl₆ octahedron]", "Cl1": "1 V at 2.23 Å and 1 Rb at 3.43 Å", "Cl2": "1 V at 2.28 Å and 2 Rb at 3.42 and 3.44 Å"}, "lowest_mixture_of_other_formulas": [{"formula": "Rb2VCl6", "space_group": "Fm-3m", "share_of_atoms": 0.562, "formation_energy_eV_per_atom": -1.942, "structure_is_from": "the Materials Project"}, {"formula": "VCl5", "space_group": "P-1", "share_of_atoms": 0.375, "formation_energy_eV_per_atom": -1.276, "structure_is_from": "the Materials Project"}, {"formula": "Cl2", "space_group": "Cmce", "share_of_atoms": 0.062, "formation_energy_eV_per_atom": -0.207, "structure_is_from": "the Materials Project"}], "energy_above_that_mixture_meV_per_atom": 51}, "notes_on_the_results": {"notes": ["No lower state came from starting with parallel spins.", "The band gap is indirect, from a point near k = (0.04, 0, 0.35) to the zone-boundary point k = (1, 0, 0). The least direct gap lies at the zone-boundary point k = (1, 0, 0). Here k is in the reciprocal axes of the conventional cell.", "At its size, the gap in r²SCAN+rVV10 is typically 20 to 40% too narrow, by our tests, and can be under half the real one."], "on_the_method": {"known_error": "On compounds with a large volume per atom in our tests, it missed measured formation enthalpies by 0.06 eV per atom and volumes by 1.7% on average. Its competing phases and elements may have used any of our builds. Put on one zero, their energies agreed within 0.13 meV per atom in nine of ten, but about one magnetic run in fifty ended in another state."}}, "run_times": {"relaxation_and_ground_state": ["The learned potential PET-OMat, first guess at the structure, which DFT may not use (8 atoms): 12 s on 4 vCPUs (AMD EPYC).", "r²SCAN+rVV10 single point, 4 runs (8 atoms): from 8 s (60 k-points, light settings) to 14 s (189 k-points) on 4 vCPUs (Intel Xeon), summing to 45 s.", "r²SCAN+rVV10 single point (8 atoms, 256 k-points): 5 s on 16 vCPUs (Intel Xeon).", "r²SCAN+rVV10 relaxation (8 atoms, 36 k-points, 7 steps): 28 s on 4 vCPUs (Intel Xeon).", "r²SCAN+rVV10 relaxation (8 atoms, 84 k-points, 2 steps): 6 s on 16 vCPUs (Intel Xeon).", "r²SCAN+rVV10 single point with band energies (8 atoms, 120 k-points, bands at 152 k-points): 9 s on 16 vCPUs (Intel Xeon).", "r²SCAN+rVV10 single point with band energies, 2 runs (8 atoms, 120 k-points): 14 s (bands at 15 k-points) and 17 s (bands at 27 k-points) on 4 vCPUs (Intel Xeon).", "Together these used 13 vCPU-minutes."]}}